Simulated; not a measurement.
{"formula": "Ba3AlS4Cl", "space_group": "Pnma", "property": "dielectric response", "method": {"name": "r²SCAN perturbation theory for the field, and r²SCAN+rVV10 finite displacements for the vibrations, at 0 K", "program": "dft", "known_error": "In our tests against measurements, in r²SCAN, electronic permittivities of main-group and closed-shell compounds were typically 4% too high (65 crystals), and static ones under 20 were 4% off (85, mostly measured at room temperature)."}, "notes": ["The indices and the reflectance, at normal incidence, hold well below the gap and above the vibrations, and the polarisability is by Clausius and Mossotti's relation. A single permittivity is a mean over directions, and the single index and the reflectance follow from the mean electronic permittivity. The principal indices are listed lowest first, and the birefringence is their spread.", "Tensors have x along a and y in the plane of a and b, and a Born tensor is that of the atom at its site's listed position, with a row for each direction of the field. An element's sites are numbered in the structure's order.", "The listed frequencies are harmonic, at Γ and transverse, with each degenerate set given once. Stability away from Γ wasn't calculated.", "The remaining notes are on the crystal's structure and ground state.", "The gap in r²SCAN+rVV10 is typically 20 to 30% too narrow, by our tests."], "values": {"static_permittivity": 12.1, "electronic_permittivity": 4.34, "ionic_permittivity": 7.8, "refractive_index": 2.08, "principal_refractive_indices": [2.065, 2.082, 2.104], "birefringence": 0.039, "reflectance_below_the_gap": 0.124, "electronic_polarisability_Å3_per_formula_unit": 31.0, "static_permittivity_tensor": [[12.4, 0, 0], [0, 11.4, 0], [0, 0, 12.6]], "electronic_permittivity_tensor": [[4.33, 0, 0], [0, 4.43, 0], [0, 0, 4.27]], "born_charges_e": [{"site": "Ba1", "mean": 2.75, "tensor": [[2.41, 0, -0.12], [0, 2.86, 0], [0, 0, 2.97]]}, {"site": "Ba2", "mean": 2.63, "tensor": [[2.73, 0.06, 0.25], [0.05, 2.72, 0.29], [0.22, 0.31, 2.43]]}, {"site": "Al", "mean": 2.35, "tensor": [[2.39, 0, 0.06], [0, 2.57, 0], [0.11, 0, 2.08]]}, {"site": "S1", "mean": -2.23, "tensor": [[-2.66, 0, 0.13], [0, -1.98, 0], [0.2, 0, -2.04]]}, {"site": "S2", "mean": -2.2, "tensor": [[-2.11, 0, -0.26], [0, -2.16, 0], [-0.27, 0, -2.34]]}, {"site": "S3", "mean": -2.22, "tensor": [[-1.99, -0.12, -0.04], [-0.16, -2.63, -0.33], [-0.04, -0.35, -2.04]]}, {"site": "Cl", "mean": -1.48, "tensor": [[-1.51, 0, 0.15], [0, -1.47, 0], [0.07, 0, -1.45]]}], "infrared_active_frequencies_cm-1": [59, 62, 64, 71, 76, 78, 79, 88, 88, 95, 100, 109, 117, 117, 119, 125, 129, 134, 136, 140, 140, 146, 156, 163, 168, 179, 190, 209, 232, 234, 235, 243, 248, 381, 385, 450, 455, 468, 468, 494], "permittivity_that_each_adds": [0.07, 0.0, 0.04, 0.0, 0.39, 0.03, 0.1, 0.62, 0.15, 0.36, 0.35, 0.26, 0.02, 1.32, 0.57, 1.07, 0.0, 0.01, 0.03, 0.16, 0.29, 0.18, 0.81, 0.08, 0.12, 0.12, 0.09, 0.01, 0.01, 0.06, 0.03, 0.01, 0.0, 0.0, 0.0, 0.15, 0.02, 0.09, 0.0, 0.16], "other_optical_frequencies_cm-1": [48, 49, 52, 53, 54, 60, 63, 65, 68, 69, 70, 73, 76, 77, 78, 79, 81, 87, 90, 91, 95, 95, 99, 101, 101, 109, 110, 115, 118, 121, 121, 127, 131, 132, 139, 142, 148, 152, 160, 161, 164, 165, 165, 172, 184, 191, 193, 195, 203, 226, 231, 235, 236, 240, 241, 250, 386, 386, 448, 457, 457, 477, 495, 504, 504], "highest_polar_longitudinal_frequency_cm-1": 524}, "structure": {"cell": {"a": 12.223, "b": 9.564, "c": 8.426}, "sites": [["Ba", "4c", 0.0207, 0.25, 0.0888], ["Ba", "8d", 0.1677, 0.0209, 0.5865], ["Al", "4c", 0.3945, 0.25, 0.8112], ["S", "4c", 0.2151, 0.25, 0.8644], ["S", "4c", 0.4925, 0.25, 0.0349], ["S", "8d", 0.0723, 0.5503, 0.1884], ["Cl", "4c", 0.2687, 0.25, 0.3318]], "relaxed_in": "r²SCAN+rVV10", "starting_structure": "a measured one from the Crystallography Open Database"}, "ground_state": {"method": "r²SCAN+rVV10", "program": "dft", "energy_above_hull_meV_per_atom": 0, "magnetic_order": "none"}, "notes_on_the_results": {"notes": ["Of the 7.80 that the ions add to the mean permittivity, 1.32 comes from the vibration at 117 cm⁻¹ (kinetic energy 36% Ba, 30% Cl and 30% S), 1.07 from that at 125 cm⁻¹ (55% Ba and 37% S) and 0.81 from that at 156 cm⁻¹ (74% S and 19% Ba). The lowest vibration that adds 0.1 or more is at 76 cm⁻¹ (82% Ba and 14% S), and adds 0.39. The polar vibrations' mean frequency, weighted by what each adds and taken over inverse squares, is 115 cm⁻¹.", "The lowest optical vibration's kinetic energy is 77% Ba and 18% S, and the highest one's 63% Al and 37% S.", "The structure's symmetry forbids piezoelectricity."]}, "run_times": {"this_property": ["r²SCAN+rVV10 finite-difference Γ-point phonons with their ground state (36 atoms, 12 k-points): 3.6 min on 16 vCPUs (AMD EPYC).", "r²SCAN DFPT permittivity and Born charges with their ground state (36 atoms, 12 k-points, further k-points of its own for the field's response): 35 s on 16 vCPUs (AMD EPYC).", "Together these used 67 vCPU-minutes."]}}